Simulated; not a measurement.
{"material": "amorphous SiO₂/largely crystalline HfO₂ with an oxide layer of 75% Rb and 25% Y", "family": "dipole layers between amorphous silica and largely crystalline hafnia", "design": {"dopant": "Rb", "codopant": "Y", "share": 25}, "added_cations_1e14_per_cm2": {"Rb": 5.44, "Y": 1.81}, "method": "Learned potentials made this structure. NEP89 quenched the two films, and PET-MAD relaxed them, and then, with every mass set to 25 u, melted the middle of the stack at 5000 K, held it at 3200 K for 4.5 ps, cooled it to 1400 K in 9 ps and then to 100 K, and relaxed it. r²SCAN at 500 eV (PAW, Γ point, dipole correction) then relaxed it for up to 12 steps, towards 0.12 eV/Å. Atoms tagged 0 stayed where the potentials put them, and those tagged 2 moved as one body. The undoped stacks' and crystalline oxides' values were calculated beforehand in the DFT code, with the same PAW files. A threshold shift is the vacuum step of a blank, which is the same stack with a layer of HfO₂, less this stack's.", "check_against_measurements": "This method missed its check: for six elements, differences between mean shifts were 0.32 V off, where 0.25 was allowed and predicting no change gives 0.44. That supports a large change's direction, and not its size. The other quantities are unchecked. No measured shift was compared for Rb. Measured with Y alone, in other stacks: −0.14 V for 0.1 nm of its oxide, and −0.22 V for 0.7 nm (Zheng et al., IEEE Transactions on Electron Devices, 2022).", "limits": "There is no silicon channel, gate metal or fixed charge, and the layer was put at the interface by hand. The potentials have no explicit long-range electrostatics. PET-MAD's energies favour large dipoles more than r²SCAN's do, so it probably exaggerates differences between layers. The slab's free faces can set its gap. The melt's height is fixed by an assumed volume for each oxide, which the added thickness mostly repeats.", "note": "This is one small glass. Its step scatters from glass to glass by 0.6 to 1.2 V, depending on the layer, so only the mean of many is a prediction. A state's shares are as the DFT code divides it among the atoms, and another division would give other shares.", "zero_of_the_shifts": "The blank only adds HfO₂ to HfO₂, which should shift nothing, yet its vacuum step lies 0.26 ± 0.05 V from that of the stack with no layer, for an unknown cause. So the zero of these shifts is unsure by about that much, and those from the blank were mostly more negative than the measured ones.", "threshold_shift_of_all_cells_V": {"mean": -1.668, "standard_error": 0.107, "cells": 122, "mean_from_the_stack_with_no_layer": -1.406}, "r2SCAN": {"vacuum_step_hafnia_less_silica_eV": 0.279, "slab_gap_eV": 3.786, "highest_filled_state_shares": {"O": 0.94, "Si": 0.0, "Hf": 0.02, "Rb": 0.01, "Y": 0.02}, "lowest_empty_state_shares": {"O": 0.65, "Si": 0.31, "Hf": 0.01, "Rb": 0.03, "Y": 0.0}, "threshold_shift_V": -1.886, "largest_force_left_eV_per_angstrom": 0.096, "dopants": {"Rb": {"effective_coordination_number": 5.38, "oxygen_bond_angstrom": 2.874, "share_of_its_oxygens_on_Si": 0.6, "share_of_its_oxygens_on_Hf": 0.43}, "Y": {"effective_coordination_number": 5.53, "oxygen_bond_angstrom": 2.29, "share_of_its_oxygens_on_Si": 0.4, "share_of_its_oxygens_on_Hf": 0.7}}, "Si_O_Si_bridges": 44, "oxygens_on_one_Si": 8, "O_O_bonds": 0}, "structure_from_the_learned_potentials": {"cell_angstrom": [10.5, 10.5, 29.0], "elements": "O O O Si O Si O Si O O O Si Si O Si O Si O O Si O O O Si Si O O O Si Si O Si O Si O Si O Si O Si O O Si O Si O O O O Si O O O O O O O O O O Si O Si O Si O O O O O Si O Hf Hf O Hf O O O O O O Hf O Hf Hf O Hf O Hf O O O O O Hf Hf Hf O O Hf O Hf O O O O Hf Hf O O O Hf O O O Hf O O Hf O O O Hf O O O O O O Hf O Hf O O O Hf O O Hf O O Hf O O Rb Rb O O O Rb Rb Rb Y O Rb O Y", "tags": "11101001101000111110100100000011100101010110010010110101001111001000111022211212212212111122111211121212112121212212112221222121211121221212122111111111111111", "positions_angstrom": [[2.582, 5.928, 9.915], [5.098, 3.093, 13.928], [4.429, 2.075, 11.572], [3.048, 6.274, 8.367], [6.351, 8.083, 10.019], [3.704, 4.766, 5.902], [3.866, 1.414, 7.412], [4.991, 3.38, 12.383], [7.79, 8.7, 12.231], [5.513, 8.206, 5.287], [7.311, 6.246, 11.649], [8.765, 9.824, 6.22], [5.03, 0.634, 8.229], [2.208, 0.648, 5.463], [4.442, 8.929, 13.3], [6.458, 0.41, 11.932], [5.627, 7.101, 8.932], [4.757, 0.245, 9.757], [8.308, 1.596, 9.779], [8.962, 6.721, 6.411], [5.747, 5.616, 9.647], [8.94, 5.704, 7.691], [10.147, 10.12, 5.375], [2.602, 4.951, 11.25], [7.987, 1.631, 8.206], [7.657, 6.452, 5.44], [0.04, 3.918, 8.848], [5.44, 9.821, 7.338], [5.764, 9.775, 5.731], [8.961, 4.293, 8.487], [5.359, 9.604, 14.452], [4.926, 0.57, 11.334], [1.416, 1.568, 8.862], [3.611, 1.467, 5.812], [2.461, 5.691, 5.299], [1.399, 5.189, 14.164], [8.666, 0.412, 7.41], [9.503, 0.947, 10.614], [1.766, 6.825, 7.546], [1.226, 10.405, 9.021], [6.324, 6.992, 7.485], [8.16, 4.542, 9.85], [6.653, 7.731, 11.605], [6.371, 1.542, 8.279], [6.106, 6.777, 5.879], [7.959, 10.428, 14.292], [8.414, 3.063, 7.557], [5.112, 5.533, 5.476], [4.021, 10.038, 12.176], [1.471, 6.856, 5.937], [2.087, 9.511, 9.945], [9.101, 0.416, 12.074], [4.819, 0.511, 5.135], [1.711, 5.533, 12.491], [8.879, 8.308, 6.816], [6.408, 3.789, 11.629], [3.632, 4.993, 7.522], [3.628, 3.132, 5.489], [5.311, 7.788, 12.488], [10.174, 10.299, 9.712], [7.738, 10.276, 12.706], [3.158, 8.448, 14.077], [1.202, 9.896, 5.882], [1.726, 8.403, 5.402], [6.854, 5.001, 10.692], [1.096, 9.805, 7.486], [4.09, 7.516, 8.565], [7.354, 10.024, 5.403], [10.495, 2.186, 10.915], [2.04, 3.569, 10.603], [0.914, 2.836, 9.732], [10.402, 6.494, 5.669], [4.148, 9.451, 23.431], [9.404, 9.446, 23.443], [5.294, 0.698, 23.865], [6.782, 9.833, 15.821], [9.3, 4.048, 19.443], [0.368, 2.446, 22.046], [2.613, 4.27, 14.872], [5.62, 5.95, 22.046], [5.29, 4.201, 23.86], [4.598, 4.458, 16.819], [4.144, 5.948, 23.43], [8.15, 2.446, 21.86], [5.714, 0.616, 18.644], [1.485, 0.698, 22.328], [4.744, 6.293, 19.051], [2.965, 5.721, 19.772], [1.638, 6.5, 15.113], [8.514, 5.947, 19.589], [0.371, 9.448, 22.048], [8.146, 5.95, 21.859], [1.635, 0.659, 20.167], [7.081, 5.818, 18.053], [4.061, 0.953, 19.657], [1.48, 7.697, 22.324], [3.208, 5.906, 16.327], [2.629, 2.453, 19.622], [6.888, 7.97, 16.217], [2.854, 0.703, 23.803], [2.927, 9.621, 19.677], [0.047, 7.692, 23.858], [5.986, 7.659, 18.079], [5.29, 7.698, 23.861], [2.067, 6.064, 17.961], [7.158, 9.784, 17.966], [8.108, 0.698, 23.821], [0.473, 7.7, 18.54], [4.145, 2.448, 23.433], [5.229, 0.543, 16.611], [2.893, 5.944, 21.841], [4.732, 9.183, 18.806], [1.482, 4.196, 22.325], [2.899, 9.459, 21.843], [2.535, 2.515, 17.698], [5.625, 9.451, 22.051], [5.69, 4.405, 18.573], [6.902, 4.295, 20.266], [2.851, 4.199, 23.799], [9.402, 2.444, 23.442], [0.365, 5.945, 22.042], [2.599, 0.826, 15.299], [8.105, 7.699, 23.816], [6.736, 4.199, 22.342], [0.047, 4.195, 23.86], [10.489, 4.49, 14.269], [2.898, 2.446, 21.842], [2.042, 9.19, 17.914], [2.851, 7.7, 23.793], [1.998, 7.686, 20.137], [8.548, 9.497, 19.595], [4.096, 3.932, 19.698], [9.4, 5.944, 23.442], [7.127, 7.78, 19.87], [8.104, 4.197, 23.816], [8.154, 9.456, 21.86], [8.184, 2.489, 19.79], [0.052, 0.695, 23.863], [4.339, 7.464, 16.616], [6.74, 0.699, 22.345], [6.919, 0.615, 20.264], [5.624, 2.448, 22.052], [6.735, 7.699, 22.343], [9.742, 9.125, 18.019], [4.039, 4.629, 11.888], [10.311, 7.468, 9.562], [1.178, 8.651, 12.418], [1.628, 4.204, 20.2], [9.738, 6.281, 18.013], [9.715, 7.715, 20.137], [8.005, 5.641, 15.126], [0.364, 0.768, 17.122], [1.076, 2.026, 13.384], [3.836, 2.515, 15.745], [9.295, 0.915, 19.408], [0.203, 4.058, 17.124], [6.627, 2.503, 18.321], [3.394, 9.52, 16.037]]}, "structure_after_r2SCAN": {"cell_angstrom": [10.5, 10.5, 29.0], "elements": "O O O Si O Si O Si O O O Si Si O Si O Si O O Si O O O Si Si O O O Si Si O Si O Si O Si O Si O Si O O Si O Si O O O O Si O O O O O O O O O O Si O Si O Si O O O O O Si O Hf Hf O Hf O O O O O O Hf O Hf Hf O Hf O Hf O O O O O Hf Hf Hf O O Hf O Hf O O O O Hf Hf O O O Hf O O O Hf O O Hf O O O Hf O O O O O O Hf O Hf O O O Hf O O Hf O O Hf O O Rb Rb O O O Rb Rb Rb Y O Rb O Y", "tags": "11101001101000111110100100000011100101010110010010110101001111001000111022211212212212111122111211121212112121212212112221222121211121221212122111111111111111", "positions_angstrom": [[2.547, 5.943, 9.87], [4.958, 3.173, 13.861], [4.366, 2.137, 11.486], [3.048, 6.274, 8.367], [6.355, 8.124, 9.986], [3.704, 4.766, 5.902], [3.866, 1.414, 7.412], [4.893, 3.441, 12.318], [7.664, 8.752, 12.285], [5.513, 8.206, 5.287], [7.292, 6.299, 11.622], [8.765, 9.824, 6.22], [5.03, 0.634, 8.229], [2.208, 0.648, 5.463], [4.332, 8.953, 13.176], [6.381, 0.479, 11.834], [5.625, 7.122, 8.927], [4.69, 0.251, 9.724], [8.336, 1.639, 9.765], [8.962, 6.721, 6.411], [5.741, 5.642, 9.636], [8.94, 5.704, 7.691], [10.147, 10.12, 5.375], [2.518, 4.957, 11.174], [7.987, 1.631, 8.206], [7.657, 6.452, 5.44], [0.04, 3.918, 8.848], [5.44, 9.821, 7.338], [5.764, 9.775, 5.731], [8.961, 4.293, 8.487], [5.256, 9.755, 14.219], [4.832, 0.62, 11.289], [1.385, 1.536, 8.837], [3.611, 1.467, 5.812], [2.461, 5.691, 5.299], [1.029, 5.315, 13.873], [8.666, 0.412, 7.41], [9.507, 0.936, 10.582], [1.766, 6.825, 7.546], [1.207, 10.375, 9.022], [6.324, 6.992, 7.485], [8.15, 4.551, 9.848], [6.59, 7.766, 11.582], [6.371, 1.542, 8.279], [6.106, 6.777, 5.879], [7.864, 10.657, 14.213], [8.414, 3.063, 7.557], [5.112, 5.533, 5.476], [3.91, 10.058, 12.056], [1.471, 6.856, 5.937], [2.039, 9.459, 9.948], [9.025, 0.392, 12.004], [4.819, 0.511, 5.135], [1.464, 5.572, 12.237], [8.879, 8.308, 6.816], [6.334, 3.844, 11.609], [3.632, 4.993, 7.522], [3.628, 3.132, 5.489], [5.205, 7.788, 12.395], [10.149, 10.275, 9.686], [7.625, 10.353, 12.652], [3.074, 8.447, 13.975], [1.202, 9.896, 5.882], [1.726, 8.403, 5.402], [6.844, 5.034, 10.684], [1.096, 9.805, 7.486], [4.09, 7.516, 8.565], [7.354, 10.024, 5.403], [10.535, 2.14, 10.922], [2.078, 3.553, 10.498], [0.915, 2.81, 9.712], [10.402, 6.494, 5.669], [3.772, 9.713, 23.092], [9.029, 9.708, 23.104], [4.919, 0.96, 23.526], [6.562, 10.094, 15.658], [8.925, 4.305, 19.115], [-0.008, 2.708, 21.707], [2.197, 4.381, 14.599], [5.244, 6.212, 21.706], [4.915, 4.463, 23.521], [4.195, 4.695, 16.504], [3.768, 6.21, 23.091], [7.775, 2.708, 21.521], [5.317, 0.897, 18.355], [1.11, 0.96, 21.989], [4.39, 6.544, 18.806], [2.583, 5.981, 19.436], [1.267, 6.672, 14.746], [8.135, 6.188, 19.275], [-0.005, 9.71, 21.708], [7.77, 6.212, 21.52], [1.244, 0.909, 19.813], [6.703, 6.07, 17.745], [3.684, 1.192, 19.39], [1.104, 7.959, 21.985], [2.873, 6.155, 15.962], [2.262, 2.705, 19.316], [6.603, 8.232, 16.016], [2.478, 0.965, 23.464], [2.528, 9.874, 19.355], [-0.328, 7.954, 23.519], [5.62, 7.899, 17.821], [4.914, 7.96, 23.522], [1.74, 6.324, 17.595], [6.77, 10.052, 17.748], [7.733, 0.96, 23.482], [0.071, 7.958, 18.2], [3.769, 2.71, 23.093], [4.913, 0.794, 16.31], [2.518, 6.206, 21.502], [4.296, 9.469, 18.382], [1.106, 4.458, 21.986], [2.523, 9.721, 21.504], [2.189, 2.689, 17.384], [5.25, 9.713, 21.712], [5.302, 4.658, 18.25], [6.529, 4.558, 19.926], [2.475, 4.461, 23.46], [9.026, 2.706, 23.103], [-0.01, 6.207, 21.703], [2.28, 0.93, 14.968], [7.729, 7.961, 23.477], [6.36, 4.461, 22.003], [-0.328, 4.457, 23.521], [10.078, 4.706, 13.957], [2.522, 2.708, 21.503], [1.648, 9.432, 17.584], [2.476, 7.962, 23.454], [1.611, 7.94, 19.794], [8.178, 9.767, 19.307], [3.712, 4.181, 19.359], [9.024, 6.206, 23.102], [6.74, 8.041, 19.598], [7.728, 4.459, 23.477], [7.778, 9.718, 21.521], [7.803, 2.752, 19.462], [-0.324, 0.957, 23.524], [4.043, 7.642, 16.373], [6.364, 0.961, 22.006], [6.547, 0.896, 19.942], [5.249, 2.71, 21.713], [6.359, 7.961, 22.004], [9.324, 9.37, 17.677], [3.935, 4.703, 11.871], [10.43, 7.342, 9.767], [0.988, 8.996, 12.575], [1.251, 4.46, 19.845], [9.363, 6.521, 17.674], [9.339, 7.969, 19.803], [7.751, 5.971, 14.978], [0.015, 0.994, 16.864], [0.142, 2.128, 13.658], [3.462, 2.677, 15.469], [8.914, 1.18, 19.074], [-0.083, 4.309, 16.871], [6.232, 2.763, 18.002], [3.168, 9.737, 15.878]]}, "run_times": ["melt and quench of 2 cells with the learned potential PET-MAD, 64 runs (158 atoms): 3,027 to 5,849 s each on 4 vCPUs (AMD EPYC).", "r²SCAN relaxation, 123 runs (158 atoms): 144 to 1,060 s each on 16 vCPUs (AMD EPYC, Intel Xeon).", "HSE06 single point, 4 runs (158 atoms): 428 to 952 s each on 16 vCPUs (AMD EPYC, Intel Xeon)."]}